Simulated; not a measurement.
{"formula": "CsAg2MoCl8", "space_group": "P-1", "property": "Bader charges", "method": {"name": "r²SCAN+U+rVV10 (U = 2.7 eV on Mo), with Bader's analysis of the density", "program": "our DFT code", "known_error": "In our tests on over 100 crystals, our DFT code's and VASP's mean charges of an element differed by 0.01 e in the median, and by about 0.3 e at most, in perchlorates, where our DFT code's match a calculation with all the electrons."}, "notes": ["Sites are numbered by element in the order of the structure's list, and are given only where an element's atoms differ by 0.05 e or more.", "A Bader charge is not an oxidation state: in a salt it's usually smaller, and in an alloy it also counts how the atoms share the space.", "Our own script averages the atoms' charges, and gives any maximum of the density on a bond between two like atoms of a non-metal or metalloid to those atoms.", "Electrons between the atoms, as in an electride, count as an atom's unless the density has a maximum there.", "The remaining notes are on the crystal's structure and ground state.", "r²SCAN+U+rVV10 can choose the wrong magnetic order, or give one to a crystal that really has none."], "caution": "The crystal's structure or ground state is in some doubt; see the notes after the results.", "values": {"mean_charges_e": {"Cs": 0.89, "Ag": 0.73, "Mo": 2.0, "Cl": -0.54}, "charges_of_unlike_sites_e": {"Cl1": -0.59, "Cl2": -0.56, "Cl3": -0.53, "Cl4": -0.49}, "mean_basin_volumes_Å3": {"Cs": 36.0, "Ag": 19.3, "Mo": 12.2, "Cl": 28.5}}, "structure": {"cell": {"a": 6.508, "b": 6.391, "c": 7.796, "alpha": 79.31, "beta": 85.18, "gamma": 88.53}, "sites": [["Cs", "1a", 0, 0, 0], ["Ag", "2i", 0.5033, 0.4841, 0.7664], ["Mo", "1g", 0, 0.5, 0.5], ["Cl", "2i", 0.0324, 0.5548, 0.789], ["Cl", "2i", 0.1874, 0.8144, 0.3899], ["Cl", "2i", 0.3239, 0.2951, 0.5212], ["Cl", "2i", 0.4816, 0.2272, 0.0521]], "relaxed_in": "r²SCAN+U+rVV10 (U = 2.7 eV on Mo)", "starting_structure": "a calculated one from the Alexandria database"}, "ground_state": {"method": "r²SCAN+U+rVV10", "program": "our DFT code", "energy_above_hull_meV_per_atom": 56, "magnetic_order": "ferromagnetic", "kind_of_order_is_decided_in_this_method": false}, "notes_on_the_results": {"notes": ["The remaining notes are on the crystal's structure and ground state.", "The crystal's relaxation moved far from the starting structure.", "The magnetic order is undecided, since the lowest states are too close to rank with confidence.", "The crystal comes out as a metal with its U, which suits insulators: a U favours moments, and an order of charges or orbitals that would open a gap can be missed."]}, "run_times": {"this_property": ["Our DFT code, r²SCAN+U+rVV10 single point with Bader charges (12 atoms, 280 k-points, spin-polarised): 2.7 min on 16 vCPUs (Intel Xeon)."]}}